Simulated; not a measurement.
{"formula": "Pa2PBr2", "space_group": "C2/m", "property": "relaxed structure and formation energy", "method": {"name": "r²SCAN+rVV10", "program": "dft", "known_error": "On compounds of Pa to Cm in our tests, with or without rVV10, it missed over 50 measured formation enthalpies by 0.07 to 0.08 eV per atom and 147 volumes by 2.2% on average. Its competing phases and elements may have used any of our builds. Put on one zero, their energies agreed within 0.13 meV per atom in nine of ten, but about one magnetic run in fifty ended in another state."}, "notes": ["The values with spin–orbit coupling rest on a further run, with no atom moved and the spins started along c. All the others leave it out. With Pa to Cm we haven't tested the coupling's effect on the formation energy against measurement, and it can differ much between functionals and between programs.", "The hull is built from a list of measured and predicted phases of these elements, in the same method. Most of those were relaxed by a learned potential and then loosely by DFT, which in a few left the potential's cell as it was.", "In our tests the cohesive energies of Th to Cm missed by up to 1 eV per atom.", "The states at the Fermi level are averaged over about 0.1 eV.", "Our list of phases has no other structure of this formula, so none was compared.", "Few compounds of Pa have been made, so a missing competing phase is likelier than usual.", "A partly filled 5f shell has several states in r²SCAN, and a calculation can end in one that is up to 0.1 eV per atom above the lowest, with another gap and another ranking of the magnetic orders. In our tests, r²SCAN's volumes for metals with moments on uranium, plutonium or americium ran from 6% too small to 15% too large. An order of the 5f electrons can distort a crystal far more here than it really does: in our tests it strained a cubic one by 3.5%.", "Protactinium has no stable isotope, so this crystal is radioactive.", "DFT can miss strong correlation in the 5f bands of protactinium, so the real states at the Fermi level may be quite different.", "Without a U, r²SCAN+rVV10 can turn an insulating oxide or halide with moments into a metal.", "r²SCAN+rVV10 can give a metal moments that are too large, or that the real one lacks, and can choose the wrong order."], "caution": "Some of these results are doubtful; see the notes after them.", "values": {"formation_energy_eV_per_atom": -1.432, "energy_above_hull_meV_per_atom": 20, "cohesive_energy_eV_per_atom": 5.48, "band_gap_eV": 0.0, "states_at_fermi_level_per_eV_per_atom": 0.58, "unenhanced_sommerfeld_coefficient_mJ_per_K2_per_mol_of_atoms": 1.36, "density_g_per_cm3": 8.05, "volume_Å3_per_atom": 26.94, "magnetic_order": "antiferromagnetic", "kind_of_order_is_decided_in_this_method": true, "net_moment_μB_per_formula_unit": 0.0, "formation_energy_with_spin_orbit_eV_per_atom": -1.444, "band_gap_with_spin_orbit_eV": 0.0, "states_at_fermi_level_with_spin_orbit_per_eV_per_atom": 0.69, "dimensions_of_bonding": 2, "is_polar": false, "nearest_neighbours_Å": {"Pa–P": 2.72, "Pa–Br": 3.0}, "neighbours": {"Pa": "3 P (2 at 2.72 and 1 at 2.73 Å), 3 Br at 3.00 Å and 5 Pa (2 at 3.67, 2 at 3.83 and 1 at 3.86 Å) [PaP₃Br₃ octahedron, angles 79 to 95°]", "P": "6 Pa (4 at 2.72 and 2 at 2.73 Å)", "Br": "3 Pa at 3.00 Å"}, "lowest_mixture_of_other_formulas": [{"formula": "PaBr3", "space_group": "Cmcm", "share_of_atoms": 0.533, "formation_energy_eV_per_atom": -1.637, "structure_is_by_analogy": true}, {"formula": "PaP", "space_group": "Fm-3m", "share_of_atoms": 0.4, "formation_energy_eV_per_atom": -1.448, "structure_is_by_analogy": true}, {"formula": "Pa", "share_of_atoms": 0.067}], "energy_above_that_mixture_meV_per_atom": 20}, "structure": {"cell": {"a": 7.104, "b": 3.835, "c": 10.26, "beta": 105.43}, "sites": [["Pa", "4i", 0.3815, 0, 0.149], ["P", "2a", 0, 0, 0], ["Br", "4i", 0.2199, 0, 0.6552]], "relaxed_in": "r²SCAN+rVV10", "before_relaxation": {"source": "a calculated one from the Alexandria database", "space_group": "R-3m", "cell": {"a": 4.022, "c": 31.634}, "sites": [["Pa", "6c", 0, 0, 0.3778], ["P", "3a", 0, 0, 0], ["Br", "6c", 0, 0, 0.2282]]}}, "notes_on_the_results": {"notes": ["DFT reaches this structure both by itself and after a learned potential has taken the relaxation's first steps. No distortion of lower symmetry was looked for, except any that an order of spins or orbitals brings, so the crystal may be unstable against one.", "The crystal's relaxation began in space group R-3m with 5 atoms in the primitive cell, and didn't keep that symmetry.", "Through its 3 P and 3 Br, Pa shares edges with 9 Pa, and corners with 3 Pa (Pa–P–Pa 180°).", "The strongest bonds, judged by their lengths, form layers, and the shortest contact between those is Br–Br at 3.82 Å.", "The formation energy is relative to tetragonal Pa, black P (measured enthalpies usually start from red P or else from white P, which lies higher) and solid Br₂.", "The moments on protactinium are the spins alone, without the orbital moment, which opposes the spin and is usually as large or larger. The real moments on protactinium, and their order, may be quite different, and in many such metals they vanish.", "Against the structure on which the magnetic orders were first compared, the lowest one's relaxation strains the crystal by up to 4.1%."]}, "run_times": {"relaxation_and_ground_state": ["The learned potential PET-MAD, first guess at the structure, which DFT may not use (5 atoms): 11 s on 4 vCPUs (Intel Xeon).", "r²SCAN+rVV10 single point, 7 runs (5 atoms): from 10 s (338 k-points, light settings) to 28 s (338 k-points, spin-polarised, light settings) on 4 vCPUs (Intel Xeon), summing to 2.0 min.", "r²SCAN+rVV10 single point, 8 runs (spin-polarised, light settings): from 3 s (10 atoms, 169 k-points) to 62 s (20 atoms, 108 k-points) on 16 vCPUs, summing to 2.4 min.", "r²SCAN+rVV10 relaxation, 8 runs: from 8 s (5 atoms, 392 k-points, 6 steps) to 81 s (10 atoms, 144 k-points, spin-polarised, 9 steps) on 16 vCPUs (Intel Xeon), summing to 5.0 min.", "r²SCAN+rVV10 relaxation, 3 runs (5 atoms, spin-polarised): from 23 s (121 k-points, 4 steps) to 32 s (98 k-points, 5 steps) on 4 vCPUs (Intel Xeon), summing to 82 s.", "r²SCAN+rVV10 single point with band energies (10 atoms, 392 k-points, bands at 252 k-points, spin-polarised): 55 s on 16 vCPUs (Intel Xeon).", "r²SCAN+rVV10 single point with density of states (10 atoms, 80 k-points, 640-point k-mesh for the density of states, spin-polarised): 25 s on 16 vCPUs (Intel Xeon).", "r²SCAN+rVV10+SOC single point with density of states (10 atoms, 80 k-points, 640-point k-mesh for the density of states): 1.9 min on 16 vCPUs (Intel Xeon).", "Together these used 3.1 vCPU-hours."]}}